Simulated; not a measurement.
{"formula": "GaVO4", "space_group": "I-4", "property": "electronic permittivity and Born charges", "method": {"name": "HSE06 perturbation theory, with the ions held, on the structure from r²SCAN", "program": "dft", "known_error": "In our tests of HSE06 on 19 crystals without moments, the electronic permittivity was typically 2% from the measured one, and at worst 35% too low."}, "notes": ["The indices and the reflectance, at normal incidence, hold well below the gap and above the vibrations, and the polarisability is by Clausius and Mossotti's relation. A single permittivity is a mean over directions, and the single index and the reflectance follow from the mean electronic permittivity. The principal indices are listed lowest first, and the birefringence is their spread.", "Tensors have x along a and y in the plane of a and b, and a Born tensor is that of the atom at its site's listed position, with a row for each direction of the field.", "The structure's stability wasn't tested in HSE06.", "The remaining notes are on the crystal's structure and ground state.", "In our tests on thirteen oxides of pentavalent V, the gap in r²SCAN was from 13% narrower than the measured one to 30% wider, and more often wider."], "structure": {"cell": {"a": 5.391, "c": 8.034}, "sites": [["Ga", "2a", 0, 0, 0], ["V", "2c", 0, 0.5, 0.25], ["O", "8g", 0.0981, 0.2597, 0.1292]], "relaxed_in": "r²SCAN", "starting_structure": "a calculated one, made by putting other elements into a structure from the Materials Project or the Crystallography Open Database and relaxing it with the learned potential PET-OMat"}, "values": {"electronic_permittivity": 2.67, "refractive_index": 1.63, "principal_refractive_indices": [1.63, 1.63, 1.645], "birefringence": 0.015, "reflectance_below_the_gap": 0.058, "electronic_polarisability_Å3_per_formula_unit": 9.97, "electronic_permittivity_tensor": [[2.66, 0, 0], [0, 2.66, 0], [0, 0, 2.7]], "born_charges_e": [{"site": "Ga", "mean": 3.69, "tensor": [[3.59, -0.77, 0], [0.77, 3.59, 0], [0, 0, 3.89]]}, {"site": "V", "mean": 4.04, "tensor": [[4.01, 0.75, 0], [-0.75, 4.01, 0], [0, 0, 4.1]]}, {"site": "O", "mean": -1.93, "tensor": [[-0.83, 0.32, 0.25], [0.31, -2.97, -1.67], [0.31, -1.61, -2.0]]}]}, "ground_state": {"method": "r²SCAN", "program": "dft", "energy_above_hull_meV_per_atom": 37, "magnetic_order": "none"}, "notes_on_the_results": {"notes": ["The remaining notes are on the crystal's structure and ground state.", "The crystal lies 37 meV per atom above another structure of this formula, one built by analogy with a form of InVO₄, in space group Cmcm."]}, "run_times": {"this_property": ["HSE06 single point (6 atoms, 3×3×3 k-mesh): 6 s on 16 vCPUs (AMD EPYC).", "HSE06 DFPT permittivity and Born charges with their ground state (6 atoms, 3×3×3 k-mesh, further k-points of its own for the field's response): 19 s on 16 vCPUs (AMD EPYC).", "Together these used 6.7 vCPU-minutes."]}}